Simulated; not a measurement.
{"formula": "SrZnZr2N4", "space_group": "Cmcm", "property": "band gap under pressure", "method": {"name": "r²SCAN, from cells of slightly less and more volume with the shape and atoms relaxed, at 0 K", "program": "dft", "known_error": "In our tests of r²SCAN on nine mostly stiff crystals without moments, the gap's dE/d ln V was on average 1.0 eV from the measured one and its dE/dP 7 meV per GPa, though a soft crystal's error per GPa can be many times that."}, "values": {"gap_slope_with_pressure_meV_per_GPa": -13.8, "gap_slope_with_log_volume_eV": 2.29, "least_direct_gap_slope_with_log_volume_eV": 2.24, "hydrostatic_bulk_modulus_GPa": 166}, "structure": {"cell": {"a": 3.337, "b": 11.156, "c": 11.393}, "sites": [["Sr", "4c", 0, 0.1013, 0.25], ["Zn", "4c", 0, 0.835, 0.25], ["Zr", "8f", 0, 0.366, 0.0504], ["N", "4a", 0, 0, 0], ["N", "4c", 0, 0.4302, 0.25], ["N", "8f", 0, 0.2589, 0.6032]], "relaxed_in": "r²SCAN", "starting_structure": "a calculated one from the Alexandria database"}, "ground_state": {"method": "r²SCAN", "program": "dft", "energy_above_hull_meV_per_atom": 0, "band_gap_eV": 0.86, "magnetic_order": "none"}, "notes_on_the_results": {"notes": ["With 2% less and more volume (steps of 0.02 in ln V), and the shape and atoms relaxed, the pressure changes by +3.48 and −3.17 GPa, which is a bulk modulus of 166 GPa. Each 1% of volume changes a by 0.30%, b by 0.33% and c by 0.37%.", "The r²SCAN gap changes by −45 meV when squeezed and by +46 meV when stretched, so dE/d ln V is 2.29 eV and dE/dP is −13.8 meV per GPa.", "The least direct gap changes by −44 meV when squeezed and by +45 meV when stretched, so its dE/d ln V is 2.24 eV and its dE/dP is −13.5 meV per GPa.", "The remaining notes are on the crystal's structure and ground state.", "At its size, the gap in r²SCAN is typically 20 to 40% too narrow, by our tests, and can be under half the real one."]}, "run_times": {"this_property": ["r²SCAN relaxation in a fixed cell, 6 runs (16 atoms, 192 k-points): from 9 s (1 step) to 17 s (5 steps) on 16 vCPUs (AMD EPYC), summing to 86 s.", "r²SCAN single point with band energies, 3 runs (16 atoms): from 16 s (96 k-points, bands at 32 k-points) to 20 s (180 k-points, bands at 29 k-points) on 4 vCPUs (AMD EPYC), summing to 53 s.", "Together these used 26 vCPU-minutes."]}}